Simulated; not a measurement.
{"series": "Wet etching by HCl, with 3 further water molecules: Si(OH)₃ bound to N", "what_changes": "the group that leaves", "about": "These values are gathered from the members' own records, and the series may have further members that aren't given here. A pair of members is compared in the methods that have both. The methods disagree on it if two put it in opposite orders, each by more than any stated margin, and it's otherwise too close to tell if one is within that margin. Signs are counted likewise. A percentage is null where the mean size is within the margin. Agreement between methods doesn't show that they're right.", "quantities": [{"quantity": "the free-energy barrier at 25 °C, in kJ/mol, as the largest rise from the separate reactants, their complex or an intermediate", "methods_and_checks": ["Each cluster is a free molecule, whose name gives the bond that breaks after a dash, or as atoms 1 and 2 of its SMILES, and one step's rate isn't a film's etch rate. The functionals' values are def2-TZVPD single points by PySCF 2.15.1, in SMD water unless another continuum is named, on B3LYP-D4's structures, which a learned potential proposed, and with B3LYP-D4's vibrations. Any CCSD(T) is Psi4 1.11's DLPNO, with MP2's correction to the basis limit and ωB97M-V's solvation. The separate reactants are the cluster alone, and the etchant with its waters, each at 1 mol/L but for water, which is pure. Every method's barrier is along the path whose top is the lowest found by ωB97M-V, though it may start from a minimum beside that path, and every method's highest free energy is on that same path, which needn't be the lowest by the other methods. These calculations missed their check against measurements. ωB97M-V's barriers are 13 kJ/mol (17%) off on average for molecules in water, and order 49 of 53 clearly different pairs rightly, but its differences are about as far off as the measured ones are large. Against films' etch rates it's 27 kJ/mol (30%) off for Si, Ge and their compounds, and 44 (54%) too low for metals' oxides. It orders only 24 of 35 clear pairs of films rightly, and wrongly makes nitride faster than silica in dilute HF, and Ge slower than Si in H₂O₂.", "The etchant's parts start together, and the cost of bringing them together from a dilute bath is left out."], "members": [{"member": "Si(OH)₃–NH₂", "note": "Associative. Its zero leaves out the coming together of Cl⁻ and H₃O⁺ from a dilute bath, whose free energy is +22 kJ/mol by ωB97M-V at 1 mol/L, from three waters round each.", "ωB97M-V": 43.5, "PBE0-D3(BJ)": 55.8, "r²SCAN-D4": 53.1, "LC-ωPBE-D3(BJ)": 47.3, "CCSD(T)": 44.8, "ωB97M-V in C-PCM": 48.8}, {"member": "Si(OH)₃–NHSiH₃", "note": "Associative. Its zero leaves out the coming together of Cl⁻ and H₃O⁺ from a dilute bath, whose free energy is +22 kJ/mol by ωB97M-V at 1 mol/L, from three waters round each.", "ωB97M-V": 44.0, "LC-ωPBE-D3(BJ)": 49.9, "CCSD(T)": 46.2}, {"member": "Si(OH)₃–N(SiH₃)₂", "note": "Direct. Its zero leaves out the coming together of Cl⁻ and H₃O⁺ from a dilute bath, whose free energy is +22 kJ/mol by ωB97M-V at 1 mol/L, from three waters round each.", "ωB97M-V": 55.0, "PBE0-D3(BJ)": 64.6, "r²SCAN-D4": 64.2, "LC-ωPBE-D3(BJ)": 59.7, "ωB97M-V in C-PCM": 50.5}]}, {"quantity": "the path's highest free energy above the separate reactants at 25 °C, in kJ/mol", "methods_and_checks": ["Each cluster is a free molecule, whose name gives the bond that breaks after a dash, or as atoms 1 and 2 of its SMILES, and one step's rate isn't a film's etch rate. The functionals' values are def2-TZVPD single points by PySCF 2.15.1, in SMD water unless another continuum is named, on B3LYP-D4's structures, which a learned potential proposed, and with B3LYP-D4's vibrations. Any CCSD(T) is Psi4 1.11's DLPNO, with MP2's correction to the basis limit and ωB97M-V's solvation. The separate reactants are the cluster alone, and the etchant with its waters, each at 1 mol/L but for water, which is pure. Every method's barrier is along the path whose top is the lowest found by ωB97M-V, though it may start from a minimum beside that path, and every method's highest free energy is on that same path, which needn't be the lowest by the other methods. These calculations missed their check against measurements. ωB97M-V's barriers are 13 kJ/mol (17%) off on average for molecules in water, and order 49 of 53 clearly different pairs rightly, but its differences are about as far off as the measured ones are large. Against films' etch rates it's 27 kJ/mol (30%) off for Si, Ge and their compounds, and 44 (54%) too low for metals' oxides. It orders only 24 of 35 clear pairs of films rightly, and wrongly makes nitride faster than silica in dilute HF, and Ge slower than Si in H₂O₂.", "The etchant's parts start together, and the cost of bringing them together from a dilute bath is left out."], "members": [{"member": "Si(OH)₃–NH₂", "ωB97M-V": 17.3, "PBE0-D3(BJ)": 24.5, "r²SCAN-D4": 23.2, "LC-ωPBE-D3(BJ)": 21.4, "CCSD(T)": 14.3, "ωB97M-V in C-PCM": 15.6}, {"member": "Si(OH)₃–NHSiH₃", "ωB97M-V": 40.9, "LC-ωPBE-D3(BJ)": 45.0, "CCSD(T)": 39.9}, {"member": "Si(OH)₃–N(SiH₃)₂", "ωB97M-V": 55.0, "PBE0-D3(BJ)": 64.6, "r²SCAN-D4": 64.2, "LC-ωPBE-D3(BJ)": 59.7, "ωB97M-V in C-PCM": 50.5}]}, {"quantity": "the free energy of the whole reaction with the neutral reagent, between separate molecules with no explicit water at 25 °C, in kJ/mol", "methods_and_checks": ["Each cluster is a free molecule, whose name gives the bond that breaks after a dash, or as atoms 1 and 2 of its SMILES, and one step's rate isn't a film's etch rate. The functionals' values are def2-TZVPD single points by PySCF 2.15.1, in SMD water unless another continuum is named, on B3LYP-D4's structures, which a learned potential proposed, and with B3LYP-D4's vibrations. Any CCSD(T) is Psi4 1.11's DLPNO, with MP2's correction to the basis limit and ωB97M-V's solvation. The separate reactants are the cluster alone, and the etchant with its waters, each at 1 mol/L but for water, which is pure.", "Against eight measured equilibria, ωB97M-V's net reactions are 28 kJ/mol (109%) too favourable for the four in which HF replaces a borate's OH, and 6 (47%) off on average for the rest."], "members": [{"member": "Si(OH)₃–NH₂", "ωB97M-V": -34.6, "PBE0-D3(BJ)": -37.6, "r²SCAN-D4": -37.9, "LC-ωPBE-D3(BJ)": -33.1, "CCSD(T)": -34.6, "ωB97M-V in C-PCM": -34.8}, {"member": "Si(OH)₃–NHSiH₃", "ωB97M-V": -27.7, "PBE0-D3(BJ)": -30.5, "r²SCAN-D4": -31.1, "LC-ωPBE-D3(BJ)": -25.6, "CCSD(T)": -26.1, "ωB97M-V in C-PCM": -26.3}, {"member": "Si(OH)₃–N(SiH₃)₂", "ωB97M-V": -29.9, "PBE0-D3(BJ)": -32.6, "r²SCAN-D4": -33.7, "LC-ωPBE-D3(BJ)": -26.2, "CCSD(T)": -29.1, "ωB97M-V in C-PCM": -26.8}], "agreement": {"margin": 4.0, "all methods": {"on_each_member's_sign": {"agree": 3, "disagree": 0}, "on_each_pair's_order": {"agree": 2, "disagree": 0, "too_close_to_tell": 1}}, "PBE0-D3(BJ) against ωB97M-V": {"on_each_member's_sign": {"agree": 3, "disagree": 0}, "on_each_pair's_order": {"agree": 2, "disagree": 0, "too_close_to_tell": 1}, "mean_difference": -2.83, "mean_absolute_difference_as_percent_of_the_mean_size": 9.2, "mean_absolute_difference_in_changes_between_members_as_percent_of_their_mean_size": 4.3}, "r²SCAN-D4 against ωB97M-V": {"on_each_member's_sign": {"agree": 3, "disagree": 0}, "on_each_pair's_order": {"agree": 2, "disagree": 0, "too_close_to_tell": 1}, "mean_difference": -3.5, "mean_absolute_difference_as_percent_of_the_mean_size": 11.4, "mean_absolute_difference_in_changes_between_members_as_percent_of_their_mean_size": 7.2}, "LC-ωPBE-D3(BJ) against ωB97M-V": {"on_each_member's_sign": {"agree": 3, "disagree": 0}, "on_each_pair's_order": {"agree": 2, "disagree": 0, "too_close_to_tell": 1}, "mean_difference": 2.43, "mean_absolute_difference_as_percent_of_the_mean_size": 7.9, "mean_absolute_difference_in_changes_between_members_as_percent_of_their_mean_size": 31.9}, "CCSD(T) against ωB97M-V": {"on_each_member's_sign": {"agree": 3, "disagree": 0}, "on_each_pair's_order": {"agree": 2, "disagree": 0, "too_close_to_tell": 1}, "mean_difference": 0.8, "mean_absolute_difference_as_percent_of_the_mean_size": 2.6, "mean_absolute_difference_in_changes_between_members_as_percent_of_their_mean_size": 23.2}, "ωB97M-V in C-PCM against ωB97M-V": {"on_each_member's_sign": {"agree": 3, "disagree": 0}, "on_each_pair's_order": {"agree": 2, "disagree": 0, "too_close_to_tell": 1}, "mean_difference": 1.43, "mean_absolute_difference_as_percent_of_the_mean_size": 5.1, "mean_absolute_difference_in_changes_between_members_as_percent_of_their_mean_size": 47.8}}}]}